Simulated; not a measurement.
{"formula": "SrRuIrB2", "space_group": "I-4m2", "property": "orbital make-up of the electronic states", "method": {"name": "r²SCAN, with Löwdin's projections of the states", "program": "our DFT code", "known_error": "In our tests on 61 crystals, our DFT code and VASP agreed within 0.05 eV on a centre and 1 point on a share nine times in ten, but another choice of orbitals often changes a share by 10 to 60% of itself, and typically moves a centre by 0.1 eV, or by 0.3 for an early metal's d and 0.7 for a metal's p."}, "notes": ["Our DFT code projects the states on free atoms' orbitals, made orthogonal by Löwdin's method, and our own script averages over energy, so counts and shares are approximate.", "A shell's centre is the mean energy of the middle 80% of its filled states, over all its element's atoms, and its marks are the means around their 10% and 90% points. Its count includes its share of the bonds, so a formally empty shell has one too.", "Energies are from the Fermi level, and states are counted down to −12 eV, or −17 for B 2p. A shell may have gaps between its marks, so its centre is a mean and needn't be a level. Weight in a distant band can pull a mark far out, and the centre too.", "Densities of states are of both spins, and are converged to about 5%, except beside narrow peaks and in dips. Those at the Fermi level are averaged over about 0.1 eV, so beside a steep edge they take in its tail.", "The rest of the states lies in shells that aren't named, such as most elements' outer s, or in no orbital, as between the atoms. Most metals' empty p shells aren't projected on, so their neighbours' counts and shares take in part of that weight.", "The empty d shell of Sr is projected on for the shares, and not for the counts.", "The d shell of Sr is wide enough to take in part of the neighbours' states, so its weight at the Fermi level can be too high.", "These states are calculated without spin–orbit coupling, which would split Ir 5d."], "values": {"filled_shells": {"Ru 4d": {"electrons_per_atom": 7.4, "centre_eV": -2.9, "lower_mark_eV": -6.3, "upper_mark_eV": -0.9}, "Ir 5d": {"electrons_per_atom": 7.9, "centre_eV": -3.75, "lower_mark_eV": -6.7, "upper_mark_eV": -1.2}, "B 2p": {"electrons_per_atom": 2.4, "centre_eV": -3.97, "lower_mark_eV": -6.3, "upper_mark_eV": -1.8}}, "states_at_the_fermi_level_per_eV_per_atom": 0.3, "mean_states_per_eV_per_atom_in_ranges_from_the_fermi_level": {"−1.5 to 0 eV": 0.42, "−0.3 to 0 eV": 0.37, "0 to 0.3 eV": 0.29, "0 to 1.5 eV": 0.26}, "shares_at_the_fermi_level_percent": {"Ru 4d": 30, "B 2p": 24, "Sr 4d": 18, "Ir 5d": 18, "the rest": 10}, "states_at_the_fermi_level_per_eV_per_atom_of_its_element": {"Sr 4d": 0.28, "Ru 4d": 0.46, "Ir 5d": 0.28, "B 2p": 0.18}}, "structure": {"cell": {"a": 3.995, "c": 10.458}, "sites": [["Sr", "2a", 0, 0, 0], ["Ru", "2c", 0, 0.5, 0.25], ["Ir", "2d", 0, 0.5, 0.75], ["B", "4e", 0, 0, 0.3107]], "relaxed_in": "r²SCAN", "starting_structure": "a calculated one from the Alexandria database"}, "ground_state": {"method": "r²SCAN", "program": "our DFT code", "energy_above_hull_meV_per_atom": 18, "magnetic_order": "none"}, "notes_on_the_results": {"notes": ["Within 1.5 eV of the Fermi level the density of states, per eV and atom and averaged over about 0.1 eV, is highest (0.60) at −0.95 eV. Within 1.5 eV of the Fermi level it is lowest (0.087) at +0.85 eV."]}, "run_times": {"this_property": ["Our DFT code, r²SCAN single point with density of states, 2 runs (5 atoms, 10×10×10 k-mesh, 18×18×18 k-mesh for the density of states): 52 to 57 s each on 4 vCPUs (AMD EPYC).", "Of these, the runs added for the analysis of the shells (methods run: r²SCAN) used 3.8 vCPU-minutes.", "Of these, the runs added for the analysis of the Fermi level (methods run: r²SCAN) used 3.5 vCPU-minutes.", "A calculation may also rest on runs that weren't added for it."]}}